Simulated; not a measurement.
{"material": "amorphous Zr₀.₈Y₀.₂O₁.₉ on Ge", "family": "amorphous insulators on silicon, germanium and other cubic channels", "design": {"channel": "Ge", "host": "Zr", "guest": "Y", "share": 0.2, "nitrogen": 0}, "what": "one periodic stack of amorphous Zr₀.₈Y₀.₂O₁.₉ and Ge(001), with two interfaces", "formula": "Y8Zr32Ge88O92", "method": "A stack is periodic, with two abrupt interfaces on Ge(001), and has no native oxide, interlayer, hydrogen or fixed charge. The insulator has just enough extra anions to take the electrons of the faces' cut bonds. The insulator was melted and quenched between the faces by the learned potential PET-MAD, with every mass set to 25 u, under restraints that keep the channel whole, its back bonds free of anions, the anions apart and the film unpolarised. Then r²SCAN relaxed it for up to about eight steps at one k-point, with the channel's inner planes held, and lined up the two sides by the potentials at their atoms. The insulator's edges are medians over 6 cells of the glass alone, which PET-MAD quenched and r²SCAN relaxed. They are from PBE0 with 1/ε∞ of exact exchange, in one snapshot of PET-MAD's zero-point and 300 K vibrations. The channel's edges are HSE06's at r²SCAN's lattice, with the valence edge raised as spin–orbit coupling raises r²SCAN's. The code is our DFT code, but for the channel's lattice and spin–orbit shift and the glass's ε∞, which are VASP's.", "check_against_measurements": {"summary": "This method failed its check, against internal photoemission from one group on 12 channels and photoemission from seven groups on silicon. Between channels, a change in the insulator's conduction edge over the channel's valence edge was 0.68 eV off (root mean square), where 0.5 was allowed and predicting no change gives 0.70. A change of insulator was 0.69 eV off for electrons, against 0.64, and 0.87 for holes, against 0.92. Without silica, both were about twice as far off as predicting no change. Against internal photoemission, the conduction edges of insulators other than silica lay 0.5 eV too low on silicon, on average, and 0.5 eV too high on germanium. Barriers for holes were 0.7 eV too high on average, and Al₂O₃'s and HfO₂'s on silicon 0.9 to 2.3 eV too high. Nine of the alloy channels weren't compared, SiGe among them. The channel's gap, which the barrier for electrons subtracts, is unchecked, as are the density, the permittivity and the bonds.", "properties": {}}, "caveats": ["The potential feels no long-range field, and it sets where the ions near the interface end up, and so the interface's dipole. Melting eight pairs again in r²SCAN moved their mean barriers by up to 0.7 eV, and the standard errors leave that out.", "A stack has a gap if r²SCAN gives it over 0.3 eV at its one k-point. The others are averaged in, and the mean is unsound if they are the majority.", "By our own rule, a cell is partly crystallised if its cations' strongest Bragg peak is over half a perfect crystal's. Glassy ones have 0.15 to 0.4 of it, and some lie between.", "The hybrid's gaps of these glasses can miss those of real films by about 2 eV either way. Silica's is 9.9 eV against a measured 8.9 (Afanas'ev and Stesmans, 2000)."], "this_stack": {"electron_barrier_ev": 2.134, "hole_barrier_ev": 2.84, "r2scan_gap_at_one_k_point_ev": 0.804}, "mean_of_all_stacks": {"electron_barrier_ev": 2.213, "hole_barrier_ev": 2.762, "percent_with_a_gap": 100.0}, "partly_crystallised": false, "strongest_bragg_peak_of_the_cations": 0.21, "mean_atom_of_the_channel_faces": {"bonds_to_insulator_anions": 2.062, "bonds_to_insulator_cations": 0.0, "bonds_along_the_face": 0.0, "share_with_under_four_bonds": 0.0}, "largest_force_left_ev_angstrom": 0.057, "quench_ps": 14.1, "structure_from_learned_potential": {"lattice_angstrom": [[11.361, 0.0, 0.0], [0.0, 11.361, 0.0], [0.0, 0.0, 31.28]], "sites_fractional": [["Ge", 0.0169, 0.0312, 0.4525], ["Ge", 0.2218, 0.2418, 0.4652], ["Ge", 0.9911, 0.4801, 0.4523], ["Ge", 0.2677, 0.7578, 0.4514], ["Ge", 0.4912, 0.9813, 0.4534], ["Ge", 0.7833, 0.2724, 0.4557], ["Ge", 0.5041, 0.5214, 0.4534], ["Ge", 0.721, 0.7251, 0.463], ["Ge", 0.127, 0.3691, 0.4082], ["Ge", 0.3733, 0.1367, 0.4164], ["Ge", 0.1226, 0.8795, 0.4113], ["Ge", 0.3787, 0.6274, 0.4036], ["Ge", 0.6291, 0.378, 0.4137], ["Ge", 0.8826, 0.1379, 0.4055], ["Ge", 0.6337, 0.8702, 0.4095], ["Ge", 0.87, 0.626, 0.4141], ["Ge", 0.0052, 0.2535, 0.3604], ["Ge", 0.2537, 0.004, 0.3665], ["Ge", 0.9974, 0.7506, 0.3667], ["Ge", 0.2497, 0.4985, 0.3634], ["Ge", 0.5021, 0.2533, 0.3674], ["Ge", 0.7542, 0.0031, 0.3647], ["Ge", 0.505, 0.7549, 0.3618], ["Ge", 0.7491, 0.5019, 0.3655], ["Ge", 0.125, 0.125, 0.3178], ["Ge", 0.375, 0.375, 0.3178], ["Ge", 0.125, 0.625, 0.3178], ["Ge", 0.375, 0.875, 0.3178], ["Ge", 0.625, 0.125, 0.3178], ["Ge", 0.875, 0.375, 0.3178], ["Ge", 0.625, 0.625, 0.3178], ["Ge", 0.875, 0.875, 0.3178], ["Ge", 0.0, 0.0, 0.2724], ["Ge", 0.25, 0.25, 0.2724], ["Ge", 0.0, 0.5, 0.2724], ["Ge", 0.25, 0.75, 0.2724], ["Ge", 0.5, 0.0, 0.2724], ["Ge", 0.75, 0.25, 0.2724], ["Ge", 0.5, 0.5, 0.2724], ["Ge", 0.75, 0.75, 0.2724], ["Ge", 0.125, 0.375, 0.227], ["Ge", 0.375, 0.125, 0.227], ["Ge", 0.125, 0.875, 0.227], ["Ge", 0.375, 0.625, 0.227], ["Ge", 0.625, 0.375, 0.227], ["Ge", 0.875, 0.125, 0.227], ["Ge", 0.625, 0.875, 0.227], ["Ge", 0.875, 0.625, 0.227], ["Ge", 0.0, 0.25, 0.1816], ["Ge", 0.25, 0.0, 0.1816], ["Ge", 0.0, 0.75, 0.1816], ["Ge", 0.25, 0.5, 0.1816], ["Ge", 0.5, 0.25, 0.1816], ["Ge", 0.75, 0.0, 0.1816], ["Ge", 0.5, 0.75, 0.1816], ["Ge", 0.75, 0.5, 0.1816], ["Ge", 0.125, 0.125, 0.1362], ["Ge", 0.375, 0.375, 0.1362], ["Ge", 0.125, 0.625, 0.1362], ["Ge", 0.375, 0.875, 0.1362], ["Ge", 0.625, 0.125, 0.1362], ["Ge", 0.875, 0.375, 0.1362], ["Ge", 0.625, 0.625, 0.1362], ["Ge", 0.875, 0.875, 0.1362], ["Ge", 0.0009, 0.9945, 0.0925], ["Ge", 0.2534, 0.2505, 0.0886], ["Ge", 0.9976, 0.4985, 0.0883], ["Ge", 0.2484, 0.7549, 0.0902], ["Ge", 0.5038, 0.9933, 0.0873], ["Ge", 0.7488, 0.2512, 0.0921], ["Ge", 0.502, 0.4965, 0.0921], ["Ge", 0.7571, 0.7464, 0.0862], ["Ge", 0.1191, 0.3692, 0.0428], ["Ge", 0.387, 0.1304, 0.0424], ["Ge", 0.1346, 0.8932, 0.0444], ["Ge", 0.3823, 0.6248, 0.0489], ["Ge", 0.6247, 0.3723, 0.0469], ["Ge", 0.8653, 0.1134, 0.0515], ["Ge", 0.6336, 0.8717, 0.0381], ["Ge", 0.8793, 0.6166, 0.0363], ["Ge", 0.9946, 0.2198, 0.0047], ["Ge", 0.2457, 0.0525, 0.9904], ["Ge", 0.0268, 0.7456, 0.9981], ["Ge", 0.2412, 0.5164, 0.0044], ["Ge", 0.5272, 0.2419, 0.9948], ["Ge", 0.7382, 0.0286, 0.995], ["Ge", 0.5338, 0.7079, 0.9989], ["Ge", 0.7314, 0.4877, 0.9936], ["Zr", 0.8295, 0.9694, 0.6398], ["Zr", 0.8476, 0.99, 0.7552], ["Y", 0.6435, 0.1434, 0.8171], ["O", 0.0375, 0.3227, 0.6914], ["O", 0.7487, 0.0192, 0.7001], ["O", 0.8373, 0.1614, 0.6504], ["O", 0.8809, 0.7918, 0.6373], ["O", 0.9423, 0.1216, 0.8906], ["O", 0.24, 0.1824, 0.775], ["O", 0.1442, 0.6895, 0.807], ["O", 0.2245, 0.2089, 0.8691], ["O", 0.3666, 0.3105, 0.7202], ["O", 0.7965, 0.9978, 0.8178], ["Y", 0.4371, 0.2946, 0.6536], ["Zr", 0.246, 0.5182, 0.5223], ["Y", 0.9423, 0.711, 0.7878], ["Zr", 0.8338, 0.9766, 0.8829], ["O", 0.5583, 0.5722, 0.7176], ["O", 0.1408, 0.4536, 0.5733], ["O", 0.9711, 0.8216, 0.8569], ["Zr", 0.5729, 0.4411, 0.9034], ["O", 0.1954, 0.4588, 0.8766], ["Zr", 0.0112, 0.1625, 0.6643], ["O", 0.9617, 0.5552, 0.9384], ["Zr", 0.8979, 0.6895, 0.9009], ["O", 0.5614, 0.0134, 0.7586], ["O", 0.2422, 0.7191, 0.889], ["O", 0.1868, 0.865, 0.6886], ["Zr", 0.9518, 0.4822, 0.7146], ["O", 0.1365, 0.9696, 0.8004], ["O", 0.4808, 0.3176, 0.9475], ["O", 0.7919, 0.9635, 0.5785], ["O", 0.7296, 0.1805, 0.495], ["O", 0.1139, 0.3121, 0.9312], ["Zr", 0.5053, 0.434, 0.7573], ["Zr", 0.7219, 0.2196, 0.7016], ["Zr", 0.7938, 0.4814, 0.8304], ["O", 0.924, 0.9722, 0.4898], ["O", 0.5401, 0.963, 0.5079], ["O", 0.2837, 0.7063, 0.5059], ["O", 0.7616, 0.8149, 0.8978], ["Zr", 0.1539, 0.8332, 0.8471], ["O", 0.1691, 0.6588, 0.9862], ["O", 0.8972, 0.4891, 0.7771], ["O", 0.8193, 0.001, 0.9496], ["O", 0.4415, 0.6818, 0.6468], ["Zr", 0.6638, 0.6861, 0.7566], ["O", 0.1911, 0.1301, 0.689], ["O", 0.1467, 0.7277, 0.622], ["O", 0.9904, 0.1019, 0.7309], ["O", 0.495, 0.5943, 0.8849], ["Y", 0.7519, 0.9984, 0.5143], ["Zr", 0.4378, 0.8819, 0.7827], ["O", 0.6722, 0.3383, 0.8635], ["O", 0.7332, 0.5656, 0.8872], ["O", 0.4611, 0.7585, 0.9521], ["O", 0.8102, 0.3819, 0.687], ["O", 0.3296, 0.9898, 0.7452], ["O", 0.534, 0.4343, 0.6258], ["O", 0.3258, 0.7519, 0.7544], ["O", 0.0357, 0.6536, 0.729], ["O", 0.6611, 0.8858, 0.6404], ["Zr", 0.4949, 0.5935, 0.6002], ["O", 0.5495, 0.7568, 0.8044], ["O", 0.3542, 0.5131, 0.7815], ["O", 0.2602, 0.9168, 0.9622], ["O", 0.3143, 0.9227, 0.5702], ["O", 0.7637, 0.1808, 0.7603], ["O", 0.6026, 0.6266, 0.4772], ["Zr", 0.4105, 0.8365, 0.5335], ["Zr", 0.4275, 0.1467, 0.7509], ["O", 0.1291, 0.4452, 0.7487], ["O", 0.8951, 0.3531, 0.8707], ["O", 0.374, 0.8741, 0.4656], ["Zr", 0.0325, 0.7581, 0.6683], ["O", 0.5305, 0.2686, 0.7807], ["O", 0.5356, 0.7421, 0.5632], ["O", 0.3265, 0.574, 0.5776], ["O", 0.1655, 0.9907, 0.8822], ["O", 0.7883, 0.6015, 0.7121], ["O", 0.9028, 0.2638, 0.9628], ["O", 0.2398, 0.3135, 0.5166], ["O", 0.3286, 0.887, 0.8337], ["O", 0.4074, 0.9343, 0.6607], ["O", 0.9906, 0.8782, 0.7439], ["O", 0.7669, 0.6667, 0.8138], ["O", 0.2582, 0.3804, 0.6407], ["Zr", 0.5715, 0.955, 0.6887], ["O", 0.4044, 0.4813, 0.4938], ["Zr", 0.2997, 0.3285, 0.9163], ["O", 0.7139, 0.3925, 0.9473], ["O", 0.619, 0.5909, 0.9742], ["Zr", 0.2105, 0.6074, 0.7526], ["Y", 0.6279, 0.7151, 0.865], ["O", 0.0079, 0.9796, 0.654], ["Zr", 0.2646, 0.0738, 0.8306], ["O", 0.5241, 0.8093, 0.7215], ["Y", 0.2524, 0.0095, 0.6281], ["Zr", 0.6784, 0.5049, 0.6741], ["Zr", 0.3548, 0.7754, 0.6901], ["Zr", 0.7964, 0.2492, 0.9109], ["O", 0.2534, 0.614, 0.6897], ["O", 0.0207, 0.5625, 0.6571], ["O", 0.5377, 0.1413, 0.6896], ["O", 0.2838, 0.1562, 0.948], ["Zr", 0.0304, 0.4455, 0.8974], ["O", 0.438, 0.0846, 0.8174], ["O", 0.4183, 0.3869, 0.8731], ["O", 0.0993, 0.1693, 0.6064], ["O", 0.1215, 0.1267, 0.4789], ["O", 0.7096, 0.1089, 0.8831], ["O", 0.6334, 0.5003, 0.7938], ["Zr", 0.211, 0.2854, 0.5859], ["Y", 0.3322, 0.5588, 0.8506], ["Zr", 0.1902, 0.2917, 0.727], ["O", 0.6798, 0.6054, 0.6186], ["O", 0.5951, 0.3544, 0.7023], ["Zr", 0.1363, 0.9892, 0.7351], ["O", 0.7736, 0.823, 0.7524], ["O", 0.9557, 0.5772, 0.8544], ["Zr", 0.2879, 0.7553, 0.9472], ["O", 0.0857, 0.0985, 0.9806], ["O", 0.3436, 0.1806, 0.6058], ["O", 0.7518, 0.7898, 0.5127], ["O", 0.9929, 0.788, 0.9456], ["O", 0.3028, 0.4828, 0.9548], ["Y", 0.7267, 0.7673, 0.5867], ["O", 0.8893, 0.3778, 0.4768], ["Zr", 0.1067, 0.1353, 0.9131], ["O", 0.6445, 0.148, 0.9754], ["O", 0.0999, 0.5405, 0.4864], ["Zr", 0.1813, 0.5536, 0.6283]]}, "structure_after_r2scan": {"lattice_angstrom": [[11.361, 0.0, 0.0], [0.0, 11.361, 0.0], [0.0, 0.0, 31.28]], "sites_fractional": [["Ge", 0.0152, 0.0302, 0.4517], ["Ge", 0.2183, 0.2411, 0.4631], ["Ge", 0.9879, 0.4804, 0.4507], ["Ge", 0.267, 0.7591, 0.4494], ["Ge", 0.4876, 0.9818, 0.4519], ["Ge", 0.7825, 0.273, 0.4544], ["Ge", 0.5033, 0.5222, 0.4516], ["Ge", 0.7169, 0.7274, 0.4612], ["Ge", 0.124, 0.3701, 0.4074], ["Ge", 0.3721, 0.1373, 0.4162], ["Ge", 0.1198, 0.8782, 0.4112], ["Ge", 0.377, 0.6274, 0.4029], ["Ge", 0.6279, 0.378, 0.4134], ["Ge", 0.8828, 0.1381, 0.4051], ["Ge", 0.6307, 0.8729, 0.4088], ["Ge", 0.8677, 0.6273, 0.414], ["Ge", 0.0047, 0.2529, 0.3594], ["Ge", 0.2525, 0.0025, 0.3663], ["Ge", 0.9963, 0.7498, 0.3657], ["Ge", 0.2487, 0.4978, 0.3624], ["Ge", 0.5016, 0.2531, 0.3664], ["Ge", 0.7544, 0.0036, 0.3638], ["Ge", 0.5039, 0.7546, 0.3611], ["Ge", 0.7486, 0.5016, 0.365], ["Ge", 0.125, 0.125, 0.3178], ["Ge", 0.375, 0.375, 0.3178], ["Ge", 0.125, 0.625, 0.3178], ["Ge", 0.375, 0.875, 0.3178], ["Ge", 0.625, 0.125, 0.3178], ["Ge", 0.875, 0.375, 0.3178], ["Ge", 0.625, 0.625, 0.3178], ["Ge", 0.875, 0.875, 0.3178], ["Ge", 0.0, 0.0, 0.2724], ["Ge", 0.25, 0.25, 0.2724], ["Ge", 0.0, 0.5, 0.2724], ["Ge", 0.25, 0.75, 0.2724], ["Ge", 0.5, 0.0, 0.2724], ["Ge", 0.75, 0.25, 0.2724], ["Ge", 0.5, 0.5, 0.2724], ["Ge", 0.75, 0.75, 0.2724], ["Ge", 0.125, 0.375, 0.227], ["Ge", 0.375, 0.125, 0.227], ["Ge", 0.125, 0.875, 0.227], ["Ge", 0.375, 0.625, 0.227], ["Ge", 0.625, 0.375, 0.227], ["Ge", 0.875, 0.125, 0.227], ["Ge", 0.625, 0.875, 0.227], ["Ge", 0.875, 0.625, 0.227], ["Ge", 0.0, 0.25, 0.1816], ["Ge", 0.25, 0.0, 0.1816], ["Ge", 0.0, 0.75, 0.1816], ["Ge", 0.25, 0.5, 0.1816], ["Ge", 0.5, 0.25, 0.1816], ["Ge", 0.75, 0.0, 0.1816], ["Ge", 0.5, 0.75, 0.1816], ["Ge", 0.75, 0.5, 0.1816], ["Ge", 0.125, 0.125, 0.1362], ["Ge", 0.375, 0.375, 0.1362], ["Ge", 0.125, 0.625, 0.1362], ["Ge", 0.375, 0.875, 0.1362], ["Ge", 0.625, 0.125, 0.1362], ["Ge", 0.875, 0.375, 0.1362], ["Ge", 0.625, 0.625, 0.1362], ["Ge", 0.875, 0.875, 0.1362], ["Ge", 0.9991, 0.996, 0.0922], ["Ge", 0.2521, 0.2519, 0.0888], ["Ge", 0.9967, 0.4991, 0.0885], ["Ge", 0.2466, 0.7571, 0.0901], ["Ge", 0.5018, 0.9952, 0.0878], ["Ge", 0.749, 0.2505, 0.0926], ["Ge", 0.501, 0.4976, 0.0925], ["Ge", 0.7559, 0.7476, 0.0868], ["Ge", 0.1186, 0.3712, 0.0422], ["Ge", 0.3834, 0.1313, 0.0423], ["Ge", 0.133, 0.8964, 0.0436], ["Ge", 0.3787, 0.6247, 0.049], ["Ge", 0.6245, 0.3726, 0.0477], ["Ge", 0.8661, 0.1171, 0.0502], ["Ge", 0.6325, 0.8738, 0.0389], ["Ge", 0.8789, 0.6194, 0.0366], ["Ge", 0.9942, 0.2244, 0.0035], ["Ge", 0.2407, 0.0519, 0.991], ["Ge", 0.0236, 0.7505, 0.9987], ["Ge", 0.2371, 0.5212, 0.0038], ["Ge", 0.524, 0.2457, 0.9963], ["Ge", 0.7346, 0.0328, 0.9951], ["Ge", 0.5284, 0.7109, 0.0004], ["Ge", 0.7272, 0.4916, 0.9952], ["Zr", 0.8275, 0.9694, 0.6385], ["Zr", 0.8378, 0.993, 0.7542], ["Y", 0.6376, 0.1476, 0.8166], ["O", 0.0341, 0.3242, 0.6915], ["O", 0.7431, 0.0213, 0.6978], ["O", 0.8343, 0.1625, 0.6483], ["O", 0.8794, 0.7925, 0.6359], ["O", 0.9429, 0.1263, 0.8911], ["O", 0.2418, 0.1906, 0.775], ["O", 0.1376, 0.6982, 0.8046], ["O", 0.234, 0.2106, 0.8693], ["O", 0.3638, 0.3122, 0.7177], ["O", 0.7882, 0.9998, 0.8174], ["Y", 0.4344, 0.2951, 0.6512], ["Zr", 0.2445, 0.519, 0.5197], ["Y", 0.9378, 0.7187, 0.7865], ["Zr", 0.8319, 0.9838, 0.8823], ["O", 0.5525, 0.5733, 0.7153], ["O", 0.1381, 0.4555, 0.5712], ["O", 0.9691, 0.8278, 0.8568], ["Zr", 0.5753, 0.4519, 0.9053], ["O", 0.2003, 0.4624, 0.8732], ["Zr", 0.0071, 0.1658, 0.6629], ["O", 0.9674, 0.5598, 0.9352], ["Zr", 0.8962, 0.694, 0.8998], ["O", 0.5558, 0.0142, 0.7551], ["O", 0.2413, 0.7239, 0.8876], ["O", 0.179, 0.8635, 0.6888], ["Zr", 0.9474, 0.4821, 0.7143], ["O", 0.1332, 0.9761, 0.7992], ["O", 0.4789, 0.3249, 0.9496], ["O", 0.7894, 0.9641, 0.5773], ["O", 0.7273, 0.1812, 0.4937], ["O", 0.1125, 0.3173, 0.9278], ["Zr", 0.501, 0.4369, 0.7556], ["Zr", 0.7178, 0.2201, 0.6996], ["Zr", 0.7901, 0.4854, 0.8292], ["O", 0.9217, 0.9739, 0.4895], ["O", 0.5357, 0.9651, 0.5065], ["O", 0.2814, 0.7075, 0.504], ["O", 0.7605, 0.8213, 0.8963], ["Zr", 0.1515, 0.8385, 0.8458], ["O", 0.1648, 0.6641, 0.9865], ["O", 0.8894, 0.4801, 0.7756], ["O", 0.8112, 0.0051, 0.9487], ["O", 0.431, 0.6792, 0.6447], ["Zr", 0.6581, 0.6874, 0.7539], ["O", 0.1848, 0.1322, 0.6891], ["O", 0.1457, 0.7278, 0.6197], ["O", 0.9807, 0.1019, 0.7288], ["O", 0.4976, 0.6045, 0.8861], ["Y", 0.7494, 0.9999, 0.513], ["Zr", 0.4342, 0.8837, 0.7802], ["O", 0.6725, 0.3507, 0.8644], ["O", 0.7349, 0.5756, 0.8869], ["O", 0.4552, 0.7635, 0.9542], ["O", 0.807, 0.3823, 0.6849], ["O", 0.3219, 0.9948, 0.7456], ["O", 0.5324, 0.4361, 0.6244], ["O", 0.3221, 0.7534, 0.7528], ["O", 0.0277, 0.6541, 0.7281], ["O", 0.6578, 0.8867, 0.6383], ["Zr", 0.492, 0.5946, 0.5983], ["O", 0.543, 0.7566, 0.8024], ["O", 0.3513, 0.5167, 0.7805], ["O", 0.2533, 0.9201, 0.9593], ["O", 0.3112, 0.9243, 0.569], ["O", 0.7554, 0.1804, 0.7586], ["O", 0.5997, 0.6289, 0.4757], ["Zr", 0.4074, 0.8386, 0.532], ["Zr", 0.4252, 0.1488, 0.7485], ["O", 0.1246, 0.4477, 0.7489], ["O", 0.8965, 0.3595, 0.8686], ["O", 0.3695, 0.8771, 0.4643], ["Zr", 0.0308, 0.7526, 0.666], ["O", 0.5248, 0.2705, 0.7793], ["O", 0.5317, 0.7443, 0.562], ["O", 0.3244, 0.5731, 0.5753], ["O", 0.1648, 0.9963, 0.88], ["O", 0.7827, 0.6013, 0.7115], ["O", 0.9013, 0.2697, 0.9625], ["O", 0.2373, 0.3142, 0.5143], ["O", 0.3255, 0.8906, 0.8314], ["O", 0.3991, 0.9358, 0.6601], ["O", 0.9825, 0.8821, 0.7459], ["O", 0.7626, 0.6686, 0.8111], ["O", 0.2567, 0.3822, 0.6382], ["Zr", 0.5663, 0.9556, 0.6861], ["O", 0.4029, 0.4808, 0.4919], ["Zr", 0.301, 0.3327, 0.916], ["O", 0.7159, 0.4003, 0.948], ["O", 0.6132, 0.5929, 0.9758], ["Zr", 0.2052, 0.6101, 0.752], ["Y", 0.6284, 0.7228, 0.8626], ["O", 0.0071, 0.9838, 0.6517], ["Zr", 0.2658, 0.0767, 0.8284], ["O", 0.5188, 0.8096, 0.7189], ["Y", 0.2448, 0.0113, 0.6262], ["Zr", 0.6744, 0.5046, 0.6722], ["Zr", 0.3489, 0.7754, 0.6883], ["Zr", 0.8004, 0.2586, 0.9093], ["O", 0.2444, 0.6168, 0.689], ["O", 0.0207, 0.5621, 0.6554], ["O", 0.5334, 0.1427, 0.6869], ["O", 0.28, 0.1616, 0.9495], ["Zr", 0.035, 0.4532, 0.8932], ["O", 0.441, 0.0836, 0.816], ["O", 0.4228, 0.396, 0.8747], ["O", 0.0955, 0.1742, 0.6051], ["O", 0.1212, 0.125, 0.4776], ["O", 0.7109, 0.1209, 0.8821], ["O", 0.6278, 0.5024, 0.7925], ["Zr", 0.2083, 0.2865, 0.5834], ["Y", 0.3389, 0.5644, 0.8497], ["Zr", 0.1877, 0.2956, 0.7267], ["O", 0.6747, 0.6093, 0.6178], ["O", 0.592, 0.3553, 0.7009], ["Zr", 0.128, 0.99, 0.734], ["O", 0.7638, 0.8275, 0.7503], ["O", 0.9529, 0.5844, 0.8517], ["Zr", 0.2837, 0.7573, 0.9465], ["O", 0.0824, 0.1026, 0.9798], ["O", 0.3382, 0.1801, 0.6046], ["O", 0.7487, 0.7913, 0.5111], ["O", 0.9857, 0.792, 0.9466], ["O", 0.2948, 0.4888, 0.9535], ["Y", 0.7242, 0.7684, 0.5847], ["O", 0.8876, 0.3782, 0.4758], ["Zr", 0.1108, 0.1393, 0.9126], ["O", 0.6366, 0.1484, 0.9767], ["O", 0.0968, 0.5409, 0.485], ["Zr", 0.1808, 0.5533, 0.6259]]}, "definitions": "The barrier for holes is the channel's valence edge less the insulator's, and that for electrons is the insulator's conduction edge less the channel's. By our own rule, the glass's valence edge passes over one filled level for every 20 anions, which in oxides usually puts it 0.2 to 0.7 eV under the highest, and with nitrogen can put it further. Its conduction edge passes over up to as many empty levels that are spread over fewer than ten atoms.", "run_times": ["r²SCAN and HSE06 on the channel's crystal in our DFT code (8 atoms): 44 s on 16 vCPUs (Intel Xeon).", "melt, quench and vibrations of the glass with PET-MAD, 6 runs (87 atoms): 726 to 2,023 s each on 4 vCPUs (AMD EPYC, Intel Xeon).", "r²SCAN relaxation of the glass in our DFT code, 6 runs (87 atoms): 100 to 357 s each on 16 vCPUs (AMD EPYC, Intel Xeon).", "levels of the glass in our DFT code, once with HSE06 and twice with dielectric-dependent PBE0, 6 runs (87 atoms): 132 to 382 s each on 16 vCPUs (AMD EPYC).", "melt and quench of the insulator on the channel with PET-MAD, 10 runs (220 atoms): 505 to 1,311 s each on 16 vCPUs (AMD EPYC, Intel Xeon).", "r²SCAN relaxation of the stack in our DFT code, 10 runs (220 atoms): 168 to 825 s each on 16 vCPUs (AMD EPYC, Intel Xeon)."]}